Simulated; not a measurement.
{"material": "amorphous Hf₆₂La₃₈ oxide", "nominal_atomic_percent": {"Hf": 22.06, "La": 13.52, "O": 64.41}, "how_its_cells_were_made": "The learned potential PET-MAD-S 1.6 cooled 6 melts of about 103 atoms (starting temperature 4300 to 4500 K) at 96 to 99 K/ps, with its pressure corrected to DFT's, to 45% of their starting temperature, and then to 300 K in a few ps. VASP, in r²SCAN+rVV10 without spin, then relaxed each glass's atoms and volume at 0 K. Springs kept the hot anions from pairing. So fast a quench leaves more disorder than a real glass has, and the composition may really crystallise or unmix.", "cell": "Number 5 of 6. One cell's values scatter about the glass's.", "atoms_in_the_cell": {"Hf": 23, "La": 14, "O": 67}, "structure": {"method": "A learned potential's quench, last relaxed in r²SCAN+rVV10 by our DFT code.", "cubic_cell_side_angstrom": 11.373, "positions_angstrom": {"Hf": [[1.87, 11.12, 3.73], [5.86, 1.28, 10.49], [2.66, 2.31, 5.38], [5.61, 2.25, 6.77], [4.78, 8.85, 3.09], [7.14, 7.39, 9.53], [4.18, 7.27, 0.17], [10.68, 0.47, 5.9], [0.99, 6.02, 10.89], [6.67, 9.95, 0.76], [7.16, 4.71, 0.89], [10.16, 3.7, 10.7], [4.09, 10.66, 6.24], [10.53, 0.63, 9.87], [1.76, 7.93, 2.41], [1.04, 9.6, 11.16], [7.51, 7.24, 3.47], [2.23, 7.84, 5.63], [7.37, 10.95, 4.43], [10.45, 9.57, 3.61], [7.06, 4.17, 8.73], [4.41, 9.83, 9.65], [4.2, 3.97, 0.01]], "La": [[4.05, 5.08, 3.53], [1.63, 2.15, 0.71], [11.04, 4.01, 7.4], [2.2, 1.4, 8.73], [9.72, 7.53, 0.69], [0.21, 4.79, 3.3], [5.84, 7.47, 6.34], [3.12, 5.06, 8.21], [0.44, 9.13, 8.12], [9.58, 7.3, 6.03], [7.58, 10.84, 7.99], [8.43, 3.7, 4.77], [9.06, 1.42, 1.96], [5.14, 1.59, 2.75]], "O": [[6.53, 8.32, 2.03], [8.05, 8.3, 7.96], [1.99, 3.23, 7.07], [3.77, 7.27, 2.18], [9.92, 3.24, 3.08], [5.13, 9.68, 7.74], [8.67, 0.05, 5.89], [5.17, 7.77, 9.76], [7.83, 8.6, 11.08], [3.14, 4.07, 1.66], [6.01, 0.17, 5.95], [0.54, 4.14, 0.39], [6.87, 0.64, 0.83], [5.82, 10.62, 2.9], [2.97, 9.76, 2.57], [11.35, 2.5, 9.32], [4.47, 1.97, 0.53], [8.57, 3.36, 0.49], [7.24, 8.9, 4.85], [0.14, 9.3, 1.68], [10.58, 1.71, 0.26], [6.14, 3.44, 10.53], [4.62, 2.94, 5.0], [6.32, 10.56, 10.15], [2.05, 3.85, 4.32], [0.66, 7.31, 6.68], [8.64, 0.69, 9.61], [7.56, 5.71, 10.43], [4.12, 0.42, 9.78], [9.09, 3.99, 8.91], [11.09, 0.12, 3.77], [6.09, 3.82, 2.35], [10.24, 5.72, 10.89], [8.18, 6.0, 2.01], [7.3, 3.36, 6.79], [0.46, 6.55, 1.66], [1.36, 0.76, 5.57], [5.32, 5.68, 0.57], [5.52, 6.96, 4.01], [3.6, 6.62, 6.46], [4.17, 8.98, 5.02], [7.72, 6.13, 5.16], [0.93, 5.32, 9.01], [10.65, 10.04, 10.28], [8.71, 10.43, 2.86], [10.34, 5.17, 5.37], [1.11, 9.03, 4.1], [6.58, 5.98, 8.06], [0.22, 7.84, 10.29], [11.16, 0.08, 7.88], [2.92, 3.17, 10.06], [1.29, 0.22, 10.77], [7.38, 1.52, 3.75], [10.43, 9.55, 5.65], [3.77, 1.18, 7.0], [9.56, 7.74, 3.58], [2.24, 7.95, 0.36], [2.33, 9.65, 6.7], [2.04, 6.63, 3.98], [4.74, 9.34, 0.4], [2.16, 1.37, 2.74], [5.0, 3.71, 7.98], [3.64, 0.34, 4.53], [3.13, 5.77, 10.59], [10.21, 2.35, 5.99], [6.36, 1.5, 8.52], [2.41, 9.5, 9.54]]}}, "density": {"method": "The volume that VASP's r²SCAN+rVV10 gave after the learned potential's quench.", "known_error": "It was 4% from the measured density (root mean square) in 45 oxide glasses and dense films.", "g_per_cm3": 8.04}, "thermal_conductivity": {"method": "Calculated by the harmonic theory of Allen and Feldman, in r²SCAN+rVV10 without spin, by our plane-wave PAW DFT code. That relaxed the cell's atoms again at its volume, to 0.003 eV/Å, and found its force constants by perturbation theory, at 500 eV and Γ. They were interpolated to 4×4×4 wavevectors, with the long-ranged forces of the Born charges. A mode's diffusivity sums its couplings to the others by the heat flux, and we gave that sum's delta function a Gaussian's standard deviation of 0.94 meV, which is four spacings of the lower half of the modes. The modes have Bose–Einstein statistics, and the structure is frozen at every temperature. Anharmonicity, the long free paths of sound waves, any electrons' heat and a film's interfaces are left out.", "known_error": "It usually reads low, and it failed its check on films. For about 55 bulk oxide glasses at room temperature, it gave a median 0.8 of the measured value, and 0.65 to 1.1 for eight in ten. About a quarter of those were measured as diffusivities, which we multiplied by our own heat capacities. For 19 oxide and nitride films the median was 0.8 too, but that range was 0.5 to 1.6, and it predicted the changes between one laboratory's films no better than assuming none. In–Zn and In–Ga–Zn oxides read 0.45 to 0.75, and no oxide of Hf or Zr could be checked. Other temperatures are nearly unchecked, and the cold values can be much lower still, as Si₃N₄'s was at 100 K.", "cautions": ["Some of these results are doubtful; see the notes after them."], "at_300_k_w_per_m_k": 0.785, "along_x_y_and_z_at_300_k_w_per_m_k": [0.784, 0.777, 0.794], "by_temperature_w_per_m_k": {"100 K": 0.411, "150 K": 0.555, "200 K": 0.66, "250 K": 0.733, "300 K": 0.785, "400 K": 0.847, "500 K": 0.881, "600 K": 0.901}, "notes_on_the_results": {"cautions": ["In this cell, some interpolated modes away from Γ are imaginary, and are left out."]}}, "dielectric_response": {"method": "Perturbation theory in r²SCAN+rVV10 by our DFT code, on a shifted 2×2×2 mesh, with the ions' part from the harmonic modes at Γ. One soft mode can dominate that part in a cell.", "known_error": "These weren't themselves checked against measurements. In 356 oxide cells both constants were a median 2% above those of a method in VASP, whose static constant erred by about 25% against measured oxides. That one was 1.6 to 1.8 times too high for five of nine films with much La or Zr, and only 0.4 to 0.6 of the four highest measured constants, those of Nb₂O₅, SrTa₂O₆, LaLuO₃ and a bismuth borate.", "electronic_dielectric_constant": 4.26, "static_dielectric_constant": 22.8, "mean_born_charges_e": {"Hf": 4.84, "La": 4.26, "O": -2.55}}, "run_times": ["r²SCAN+rVV10 relaxation, perturbation theory with a field and Allen–Feldman sums in our DFT code (104 atoms): 931 s on 16 vCPUs (AMD EPYC)."]}